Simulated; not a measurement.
{"formula": "CeCmZr2O7", "space_group": "Imma", "property": "relaxed structure and formation energy", "method": {"name": "r²SCAN+U (U = 1 eV on Ce)", "program": "dft", "known_error": "On oxides and halides of Ce and uranium in our tests, it missed measured formation enthalpies by 0.04 eV per atom on average."}, "notes": ["DFT took every step of the relaxation. No distortion of lower symmetry was looked for, except any that an order of spins or orbitals brings, so the crystal may be unstable against one.", "The values with spin–orbit coupling rest on a further run, with no atom moved and the spins started along c. All the others leave it out.", "The hull is built from a list of measured and predicted phases of these elements, in the same method. Most of those were relaxed by a learned potential and then loosely by DFT, which in a few left the potential's cell as it was.", "The energies of the metals with a U, and of O₂, F₂ and Cl₂, each have a shift that is fitted to measured formation enthalpies.", "The density takes Cm's mass number as 247.", "A label such as Zr1 counts that element's sites, in the structure's order.", "Our list of phases has no other structure of this formula, so none was compared.", "Nearly all the compounds of Cm from which the hull is built are copies of like elements' compounds, so a missing competing phase is likelier than usual.", "Curium has no stable isotope, so this crystal is radioactive.", "The electrons with a U may settle in several states, and this is the lowest that a search found in this cell. The moment on Ce is the spin alone, without the orbital moment, which opposes the spin and is usually larger.", "The formation energy isn't corrected for spin–orbit coupling.", "In our tests on UO₂, CeO₂ and CeF₃, the gap in r²SCAN+U was about 1 to 3 eV too narrow (against the measured gaps in Chen and Kaltsoyannis, J. Phys. Chem. C 126, 11426, 2022; Lukens et al., Chemical Science, 2023; and Itoh et al., Journal of Luminescence, 2009).", "r²SCAN+U can choose the wrong magnetic order, or give one to a crystal that really has none."], "caution": "Some of these results are doubtful; see the notes after them.", "structure": {"cell": {"a": 7.593, "b": 7.564, "c": 10.711}, "sites": [["Ce", "4a", 0, 0, 0], ["Cm", "4c", 0.25, 0.25, 0.25], ["Zr", "4b", 0, 0, 0.5], ["Zr", "4d", 0.25, 0.25, 0.75], ["O", "4e", 0, 0.25, 0.1271], ["O", "4e", 0, 0.25, 0.4155], ["O", "4e", 0, 0.25, 0.8339], ["O", "16j", 0.2079, 0.0402, 0.6257]], "relaxed_in": "r²SCAN+U (U = 1 eV on Ce)", "before_relaxation": {"source": "a guess, made by putting other elements into another crystal's structure, with its cell estimated from like compounds, by learned potentials and a fit to DFT's volumes", "space_group": "Imma", "cell": {"a": 7.562, "b": 7.57, "c": 10.698}, "sites": [["Ce", "4a", 0, 0, 0], ["Cm", "4c", 0.25, 0.25, 0.25], ["Zr", "4b", 0, 0, 0.5], ["Zr", "4d", 0.25, 0.25, 0.75], ["O", "4e", 0, 0.25, 0.1234], ["O", "4e", 0, 0.25, 0.4147], ["O", "4e", 0, 0.25, 0.8338], ["O", "16j", 0.2087, 0.0399, 0.6255]]}}, "values": {"formation_energy_eV_per_atom": -3.822, "energy_above_hull_meV_per_atom": 0, "band_gap_eV": 1.44, "gap_is_direct": true, "least_direct_gap_eV": 1.44, "density_g_per_cm3": 7.36, "volume_Å3_per_atom": 13.98, "magnetic_order": "antiferromagnetic", "kind_of_order_is_decided_in_this_method": false, "net_moment_μB_per_formula_unit": 0.0, "band_gap_with_spin_orbit_eV": 1.39, "dimensions_of_bonding": 3, "is_polar": false, "nearest_neighbours_Å": {"Zr–O": 2.1, "Cm–O": 2.31, "Ce–O": 2.33}, "neighbours": {"Ce": "8 O (2 at 2.33, 2 at 2.60 and 4 at 2.61 Å)", "Cm": "8 O (2 at 2.31, 4 at 2.59 and 2 at 2.60 Å)", "Zr1 and Zr2": "6 O at 2.10 Å [ZrO₆ octahedron, angles 82 to 98°]", "O1": "2 Cm at 2.31 Å and 2 Ce at 2.33 Å", "O2": "2 Zr at 2.10 Å (129° apart) and 2 Cm at 2.60 Å", "O3": "2 Zr at 2.10 Å (129° apart) and 2 Ce at 2.60 Å", "O4": "2 Zr at 2.10 Å (129° apart), 1 Cm at 2.59 Å and 1 Ce at 2.61 Å"}, "shortest_distances_of_other_pairs_Å": {"Ce–Ce": 3.78, "Cm–Zr": 3.78, "Zr–Zr": 3.78, "Ce–Cm": 3.79, "Ce–Zr": 3.79, "Cm–Cm": 3.8}, "lowest_mixture_of_other_formulas": [{"formula": "Cm2Zr2O7", "space_group": "Fd-3m", "share_of_atoms": 0.5, "formation_energy_eV_per_atom": -3.756, "structure_is_by_analogy": true}, {"formula": "Ce2Zr2O7", "space_group": "Fd-3m", "share_of_atoms": 0.5, "formation_energy_eV_per_atom": -3.888, "structure_is_from": "the Materials Project"}], "energy_above_that_mixture_meV_per_atom": 0}, "notes_on_the_results": {"notes": ["Through its 8 O, Ce shares edges with 2 Ce, 4 Cm and 6 Zr. Through its 8 O, Cm shares edges with 4 Ce, 2 Cm and 6 Zr. Through its 6 O, Zr1 shares edges with 2 Ce and 4 Cm, and corners with 6 Zr (Zr–O–Zr 129°). Through its 6 O, Zr2 shares edges with 4 Ce and 2 Cm, and corners with 6 Zr (Zr–O–Zr 129°).", "The formation energy is relative to Ce's fitted energy, antiferromagnetic distorted double hcp Cm, ω-Zr (not its usual form) and O₂'s fitted energy.", "The relaxed crystal is itself among the listed phases, one built by analogy with a form of LaNdZr₂O₇.", "The magnetic order is undecided, since the lowest states are too close to rank with confidence.", "Occupations of the f shells' natural orbitals, out of 1 for each spin, with U = 1 eV on Ce: Ce, majority 0.99, 0.05, 0.03, 0.02 × 2, 0.01 × 2 and minority 0.04, 0.02 × 2, 0.01 × 4.", "The band gap is direct, at Γ."]}, "run_times": {"relaxation_and_ground_state": ["r²SCAN+U single point, 10 runs (22 atoms, spin-polarised): from 53 s (3×3×3 k-mesh, light settings) to 3.5 min (3×3×3 k-mesh) on 4 vCPUs (Intel Xeon), summing to 15 min.", "r²SCAN+U single point, 10 runs (spin-polarised): from 24 s (22 atoms, 3×3×3 k-mesh, light settings) to 2.4 min (22 atoms, 5×5×5 k-mesh) on 16 vCPUs (Intel Xeon), summing to 10 min.", "r²SCAN+U search for the lowest filling of the orbitals, 2 runs (22 atoms, 2×2×2 k-mesh, spin-polarised, light settings): 93 s each on 4 vCPUs (Intel Xeon).", "r²SCAN+U relaxation (22 atoms, 3×3×3 k-mesh, spin-polarised, 6 steps): 97 s on 16 vCPUs (Intel Xeon).", "r²SCAN+U single point with band energies, 3 runs (22 atoms, spin-polarised): from 57 s (3×3×3 k-mesh, bands at 13 k-points) to 3.3 min (5×5×5 k-mesh, bands at 130 k-points) on 16 vCPUs (Intel Xeon), summing to 6.5 min.", "r²SCAN+U+SOC single point with band energies (22 atoms, 3×3×3 k-mesh, bands at 13 k-points): 4.8 min on 16 vCPUs (Intel Xeon).", "Together these used 7.4 vCPU-hours."]}}